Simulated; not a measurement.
{"formula": "Y2AgAl3", "space_group": "Cm", "property": "electric field gradients and quadrupole couplings", "method": {"name": "r²SCAN", "program": "dft", "known_error": "In our tests on 74 crystals, none a known magnet or with a U, 83 quadrupole couplings lay typically 10% from the measured ones, but small ones can be far off, and in four salts with nearly degenerate d orbitals Fe's Mössbauer splittings were mostly 1.6 to 3 times too large."}, "notes": ["The gradients are for atoms at rest. Vzz is the tensor's principal value of largest size. A coupling is the size of eQVzz/h, for the isotope's tabulated quadrupole moment Q (Stone, IAEA, INDC(NDS)-0833, 2021). A site's number counts its element's sites in the structure's order.", "The gradients are those of the magnetic state, whose order, uneven filling of the orbitals or slight distortion can give a site a gradient or an asymmetry that the structure's symmetry forbids. Where it makes a site's atoms differ, the largest is given. An NQR line leaves out the hyperfine field of that order, which would split it."], "caution": "Some of these results are doubtful; see the notes after them.", "values": {"sites": {"Y1": {"Vzz_1e21_V_per_m2": -3.44, "asymmetry": 0.17}, "Y2": {"Vzz_1e21_V_per_m2": -3.65, "asymmetry": 0.75}, "Ag": {"Vzz_1e21_V_per_m2": 5.06, "asymmetry": 0.51}, "Al1": {"Vzz_1e21_V_per_m2": 1.12, "asymmetry": 0.83, "Vzz_axis": "at 62° to its shortest bond (to Al)", "isotope": "27Al", "quadrupole_coupling_size_MHz": 3.97, "highest_NQR_line_MHz": 1.08}, "Al2": {"Vzz_1e21_V_per_m2": 1.16, "asymmetry": 0.84, "Vzz_axis": "towards a neighbouring Al", "isotope": "27Al", "quadrupole_coupling_size_MHz": 4.11, "highest_NQR_line_MHz": 1.12}, "Al3": {"Vzz_1e21_V_per_m2": 2.24, "asymmetry": 0.39, "Vzz_axis": "at 81° to its shortest bond (to Ag)", "isotope": "27Al", "quadrupole_coupling_size_MHz": 7.95, "highest_NQR_line_MHz": 2.32}}}, "structure": {"cell": {"a": 10.578, "b": 4.538, "c": 7.225, "beta": 132.39}, "sites": [["Y", "2a", 0, 0, 0], ["Y", "2a", 0.0728, 0, 0.5741], ["Ag", "2a", 0.3684, 0, 0.5674], ["Al", "2a", 0.3718, 0, 0.1663], ["Al", "2a", 0.6958, 0, 0.9883], ["Al", "2a", 0.6996, 0, 0.3998]], "relaxed_in": "r²SCAN", "starting_structure": "a calculated one from the Alexandria database"}, "ground_state": {"method": "r²SCAN", "program": "dft", "energy_above_hull_meV_per_atom": 21, "magnetic_order": "ferromagnetic"}, "notes_on_the_results": {"notes": ["By Löwdin's projections, Al1's p orbital along the axis of Vzz holds 0.86 electrons, and the two across it 0.81 each on average; Al2's p orbital along the axis of Vzz holds 0.79 electrons, and the two across it 0.84 each on average; Al3's p orbital along the axis of Vzz holds 0.72 electrons, and the two across it 0.92 each on average. These counts move charge from anions to cations, so they compare only between sites with like neighbours, and to about 0.03 electron. In our tests an imbalance of under 0.2 electron followed the gradient poorly.", "At Y1, Y2 and Ag, a coarser mesh of k-points may change the gradient by up to a quarter, or by 0.04 × 10²¹ V/m² where it is small.", "Where the asymmetry is near 1, Vzz's sign and axis say little.", "The remaining notes are on the crystal's structure and ground state.", "Learned potentials relaxed some other structures of this formula and put them higher, and DFT didn't calculate them, so one may still be lower.", "DFT often gives a metal weak moments that the real one lacks, so this one's may not be real."]}, "run_times": {"this_property": ["r²SCAN single point with electric field gradients, 2 runs (6 atoms, spin-polarised): 59 s (1,440 k-points) and 2.7 min (3,240 k-points) on 16 vCPUs (AMD EPYC).", "r²SCAN single point (6 atoms, 768 k-points, spin-polarised): 45 s on 16 vCPUs (AMD EPYC).", "Together these used 71 vCPU-minutes."]}}